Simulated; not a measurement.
{"formula": "Sc6IrZn5", "space_group": "Cmmm", "property": "Mössbauer parameters", "of": {"nucleus": "193Ir"}, "method": {"name": "r²SCAN", "program": "dft", "known_error": "These runs use's own PAW data, which differ from the ground state's."}, "notes": ["Spin–orbit coupling is left out, which can move the gradients at and beside Ir. In our tests it moved some heavy elements' by next to nothing, and Bi's in Bi₂Se₃ by over half.", "Where the asymmetry is near 1, the signs and Vzz's axis say little."], "structure": {"cell": {"a": 4.657, "b": 13.949, "c": 6.676}, "sites": [["Sc", "4k", 0, 0, 0.242], ["Sc", "8n", 0, 0.3373, 0.2459], ["Ir", "2b", 0.5, 0, 0], ["Zn", "2c", 0.5, 0, 0.5], ["Zn", "4i", 0, 0.1693, 0], ["Zn", "4j", 0, 0.1678, 0.5]], "relaxed_in": "r²SCAN", "starting_structure": "a calculated one from the Alexandria database"}, "values": {"sites": {"Ir": {"isomer_shift_mm_per_s": 1.87, "quadrupole_splitting_mm_per_s": 0.33, "Vzz_1e21_V_per_m2": 1.94, "asymmetry": 0.84, "Vzz_axis": "along b"}}}, "ground_state": {"method": "r²SCAN", "program": "dft", "energy_above_hull_meV_per_atom": 0, "magnetic_order": "none"}, "notes_on_the_results": {"notes": ["The parameters are for atoms at rest. Velocities are for the γ ray of 73 keV. The splitting has the sign of eQVzz, for the ground level's tabulated quadrupole moment Q of +751 mb (Stone, IAEA, INDC(NDS)-0833, 2021).", "By Löwdin's projections in the DFT code, Ir's d orbitals hold 8.15 electrons, and dxy + dx²−y² − (dxz + dyz)/2 − dz² is +0.02, with z along the axis of Vzz. These counts move charge from anions to cations, so they compare only between sites with like neighbours, and to about 0.03 electron. A positive imbalance makes Vzz more positive, but uneven p orbitals, which aren't counted, often outweigh it.", "The isomer shift is against Ir metal, from the density at the nucleus by a straight line that is fitted to the measured shifts of 7 sites. So few sites make the known error itself unsure, and five of them are complex ions, which we calculated in salts of our own choice."]}, "run_times": {"this_property": ["r²SCAN single point with electric field gradients (12 atoms, 900 k-points): 63 s on 4 vCPUs (Intel Xeon).", "r²SCAN single point with electric field gradients on a coarser k-mesh as a check (12 atoms, 432 k-points): 81 s on 4 vCPUs (Intel Xeon).", "r²SCAN single point (12 atoms, 432 k-points): 19 s on 16 vCPUs (AMD EPYC).", "Together these used 15 vCPU-minutes."]}}